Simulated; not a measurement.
{"formula": "BiCuIn4Se8", "space_group": "R3m", "property": "orbital make-up of the electronic states", "method": {"name": "r²SCAN+rVV10, with Löwdin's projections of the states", "program": "our DFT code", "known_error": "In our tests on 61 crystals, our DFT code and VASP agreed within 0.05 eV on a centre and 1 point on a share nine times in ten, but another choice of orbitals often changes a share by 10 to 60% of itself, and typically moves a centre by 0.1 eV, or by 0.3 for an early metal's d and 0.7 for a metal's p."}, "notes": ["Our DFT code projects the states on free atoms' orbitals, made orthogonal by Löwdin's method, and our own script averages over energy, so counts and shares are approximate.", "A shell's centre is the mean energy of the middle 80% of its filled states, over all its element's atoms, and its marks are the means around their 10% and 90% points. Its count includes its share of the bonds, so a formally empty shell has one too.", "Energies are from the Fermi level, and states are counted down to −12 eV, or −17 for Bi 6s, Bi 6p, In 5s, In 5p and Se 4p. A shell may have gaps between its marks, so its centre is a mean and needn't be a level. Weight in a distant band can pull a mark far out, and the centre too.", "Densities of states are of both spins, and are converged to about 5%, except beside narrow peaks and in dips. Those at the Fermi level are averaged over about 0.1 eV, so beside a steep edge they take in its tail.", "The rest of the states lies in shells that aren't named, such as most elements' outer s, or in no orbital, as between the atoms. Most metals' empty p shells aren't projected on, so their neighbours' counts and shares take in part of that weight.", "These states are calculated without spin–orbit coupling, which would split Bi 6p, In 5p and Se 4p.", "The remaining notes are on the crystal's structure and ground state.", "r²SCAN+rVV10 puts Cu's and Ag's filled d levels too high, so such a compound's gap is typically 0.6 to 1.1 eV too narrow, and can close."], "structure": {"cell": {"a": 8.031, "c": 19.587}, "sites": [["Bi", "3a", 0, 0, 0], ["Cu", "3a", 0, 0, 0.3696], ["In", "3a", 0, 0, 0.6199], ["In", "9b", 0.1759, 0.8241, 0.8259], ["Se", "3a", 0, 0, 0.243], ["Se", "3a", 0, 0, 0.7543], ["Se", "9b", 0.1695, 0.8305, 0.0824], ["Se", "9b", 0.1732, 0.8268, 0.5702]], "relaxed_in": "r²SCAN+rVV10", "starting_structure": "a calculated one from the Alexandria database"}, "values": {"filled_shells": {"Bi 6s": {"electrons_per_atom": 2.0, "centre_eV": -9.99, "lower_mark_eV": -13.9, "upper_mark_eV": -2.0}, "Bi 6p": {"electrons_per_atom": 2.3, "centre_eV": null, "lower_mark_eV": null, "upper_mark_eV": -1.7}, "Cu 3d": {"electrons_per_atom": 9.8, "centre_eV": -1.46, "lower_mark_eV": -2.8, "upper_mark_eV": -0.4}, "In 5s": {"electrons_per_atom": 1.0, "centre_eV": -6.25, "lower_mark_eV": -12.1, "upper_mark_eV": -3.5}, "In 5p": {"electrons_per_atom": 1.6, "centre_eV": null, "lower_mark_eV": null, "upper_mark_eV": -1.9}, "Se 4p": {"electrons_per_atom": 4.6, "centre_eV": -2.71, "lower_mark_eV": -5.5, "upper_mark_eV": -0.8}}, "states_at_the_fermi_level_per_eV_per_atom": 0.027, "mean_states_per_eV_per_atom_in_ranges_from_the_fermi_level": {"−1.5 to 0 eV": 0.73, "−0.3 to 0 eV": 0.5, "0 to 0.3 eV": 0.009, "0 to 1.5 eV": 0.076}, "shares_at_the_fermi_level_percent": {"Se 4p": 67, "Cu 3d": 17, "Bi 6s": 9, "In 5s": 2, "In 5p": 2, "Bi 6p": 1, "the rest": 3}, "states_at_the_fermi_level_per_eV_per_atom_of_its_element": {"Bi 6s": 0.035, "Bi 6p": 0.005, "Cu 3d": 0.064, "In 5s": 0.002, "In 5p": 0.002, "Se 4p": 0.032}}, "ground_state": {"method": "r²SCAN+rVV10", "program": "our DFT code", "energy_above_hull_meV_per_atom": 32, "magnetic_order": "none"}, "notes_on_the_results": {"notes": ["Part of Bi 6p lies far down, among the s bands, which pull its lower mark down to −11.1 eV, and can pull its centre too, which comes out at −4.14 eV, so neither is given as a value.", "Part of In 5p lies far down, among the s bands, which pull its lower mark down to −13.4 eV, and can pull its centre too, which comes out at −5.93 eV, so neither is given as a value.", "Within 1.5 eV of the Fermi level the density of states, per eV and atom and averaged over about 0.1 eV, is highest (1.28) at −1.10 eV. It stays above half of that from −1.28 to −0.88 eV. Within 1.5 eV of the Fermi level it is lowest (0.009) at +0.15 eV."]}, "run_times": {"this_property": ["Our DFT code, r²SCAN+rVV10 single point with density of states (14 atoms, 6×6×6 k-mesh, 10×10×10 k-mesh for the density of states): 68 s on 16 vCPUs (AMD EPYC)."]}}